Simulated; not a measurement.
{"formula": "CaAu2F8", "space_group": "I422", "property": "effective masses", "method": {"name": "r²SCAN without spin–orbit coupling or phonons, as the bare bands' conductivity masses, averaged over each edge's carriers at 300 K", "program": "The DFT code and BoltzTraP2 26.3.1"}, "notes": ["A carrier's mass is the harmonic mean over directions.", "The distance to the next band is the least at one k-point, among the states within 0.1 eV of the edge.", "Spin–orbit coupling on its heavy atoms can change the masses markedly.", "Coordinates of k are in the reciprocal axes of the conventional cell.", "The remaining notes are on the crystal's structure and ground state.", "In our tests on compounds of Rh, Ir, Pd, Pt or Au with oxygen or a halogen, the gap in r²SCAN was typically 30 to 50% narrower than HSE06's, which may itself be too wide."], "caution": "Some of these results are doubtful; see the notes after them.", "values": {"electron_mass_mₑ": 2.5, "electron_masses_by_direction_mₑ": {"in the ab plane": 4.5, "along c": 1.3}, "electron_density_of_states_mass_mₑ": 4.8, "effective_density_of_conduction_states_at_300_K_per_cm3": 2.6e+20, "conduction_bottom_at": "zone-boundary point k = (0.5, 0.5, 0)", "distance_to_the_next_conduction_band_eV": 0.13, "hole_mass_mₑ": 3.1, "hole_masses_by_direction_mₑ": {"in the ab plane": 3.0, "along c": 3.4}, "hole_density_of_states_mass_mₑ": 5.4, "effective_density_of_valence_states_at_300_K_per_cm3": 3.2e+20, "valence_top_at": "zone-boundary point k = (0.5, 0.5, 0)", "distance_to_the_next_valence_band_eV": 0.05}, "structure": {"cell": {"a": 5.62, "c": 10.505}, "sites": [["Ca", "2a", 0, 0, 0], ["Au", "4d", 0, 0.5, 0.25], ["F", "16k", 0.1642, 0.3173, 0.8793]], "relaxed_in": "r²SCAN", "starting_structure": "a calculated one, made by putting other elements into a structure from the Materials Project or the Crystallography Open Database and relaxing it with the learned potential PET-OMat"}, "ground_state": {"method": "r²SCAN", "program": "dft", "energy_above_hull_meV_per_atom": 15, "magnetic_order": "none"}, "notes_on_the_results": {"notes": ["The remaining notes are on the crystal's structure and ground state.", "The crystal lies 15 meV per atom above another structure of this formula, one built by analogy with a form of CdAu₂F₈, in space group P4/mcc."], "on_the_method": {"known_error": "We have no test on bands as narrow as its holes', whose masses depend strongly on the functional, and whose real carriers often hop as small polarons."}}, "run_times": {"this_property": ["r²SCAN single point with band energies, 2 runs (11 atoms, 75 k-points): 15 s (bands at 46 k-points) and 39 s (bands at 108 k-points) on 4 vCPUs.", "r²SCAN single point with band energies, 3 runs (11 atoms, 75 k-points): from 17 s (bands at 257 k-points) to 20 s (bands at 320 k-points) on 16 vCPUs (AMD EPYC), summing to 56 s.", "BoltzTraP2, band interpolation and Boltzmann transport (11 atoms, 4 bands, 383 irreducible k-points): 7 s on 4 vCPUs (AMD EPYC).", "Together these used 19 vCPU-minutes."]}}